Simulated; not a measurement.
{"formula": "CoNiIrGa", "space_group": "F-43m", "property": "optical response and colour of a metal", "method": {"name": "r²SCAN", "program": "dft", "known_error": "In our tests on 21 metals, its reflectance near 633 nm missed the measured one by 4 percentage points in the median, but by 19 to 28 in copper, TiN and AuAl₂, and in an earlier test by 38 in VN."}, "notes": ["The spectrum is that of independent particles, without local fields or spin–orbit coupling. The free electrons' damping isn't calculated, but taken as 0.1 eV. The transitions between bands are smeared by 0.1 eV, and their lifetimes, which would smooth peaks and dips, are left out.", "A reflectance is a flat surface's at normal incidence, and the colour is that of its mirror reflection in daylight. They and ε are means over polarisations. The film is free-standing and has that mean ε, and the sunlight is AM1.5G. The sphere is far smaller than the wavelength, and a value for a range is a mean over photon energy. The dip is the lowest clear local minimum from 390 to 750 nm, and its place is only rough.", "These are the figures of the magnetic order that is given, and can change much with that order. The plasma energy and colour can be far off if the moments are false.", "The lowest plasmon is taken as the first energy at which ε₁ rises through zero with an ε₂ under 2, or under 5 if that zero is sharp. The strongest peak of energy loss can lie far higher. Over 8 eV ε₁ often grazes zero, so the plasmon can be many eV wide, and another zero could have counted. Its energy hasn't been tested against measurement.", "The remaining notes are on the crystal's structure and ground state.", "r²SCAN puts the magnetic metals Cr, Fe and Co too low in energy beside many of their compounds, so one that has been made can seem unstable, most of all where that element is among its competing phases.", "r²SCAN can give a metal moments that are too large, or that the real one lacks, and can choose the wrong order."], "structure": {"cell": {"a": 5.845}, "sites": [["Co", "4a", 0, 0, 0], ["Ni", "4c", 0.25, 0.25, 0.25], ["Ir", "4b", 0.5, 0.5, 0.5], ["Ga", "4d", 0.75, 0.75, 0.75]], "relaxed_in": "r²SCAN", "starting_structure": "a calculated one from the Open Quantum Materials Database"}, "values": {"unscreened_plasma_energy_of_free_electrons_eV": 5.12, "lowest_plasmon_eV": 19.49, "interband_onset_eV": null, "reflectance_percent": {"450 nm": 44, "550 nm": 54, "633 nm": 65, "650 nm": 66}, "permittivity_at_633_nm": {"ε1": -10, "ε2": 20}, "dip_in_reflectance": {"wavelength_nm": 470, "reflectance_percent": 41}, "interband_ε2": {"0.5 eV": 25, "0.75 eV": 24, "1 eV": 34, "1.25 eV": 34, "1.5 eV": 29, "2 eV": 18, "3 eV": 15, "5 eV": 7.2}, "plasmonic_quality_−ε1/ε2_at_633_nm": 0.52, "colour_CIELAB": {"L*": 79, "a*": 7, "b*": 12, "C*": 13}, "sunlight_absorbed_by_an_opaque_piece_percent": 40, "daylight_through_a_10_nm_film_percent": 31, "absorption_of_a_small_sphere_in_water_um2_per_um3": {"400 to 700 nm": 17, "700 to 1350 nm": 4.2}, "mean_interband_ε2_from_800_to_2500_nm": 29}, "ground_state": {"method": "r²SCAN", "program": "dft", "energy_above_hull_meV_per_atom": 70, "magnetic_order": "ferromagnetic"}, "notes_on_the_results": {"notes": ["The mean ε₁ first rises through zero at 0.93 eV, but with an ε₂ of 36 that is too damped to count as a plasmon. The lowest zero that is sharp, or has little loss, is the plasmon at 19.49 eV.", "Up to 8 eV, the mean ε₂ of the transitions between bands has local peaks of 37 at 1.1 eV and 16 at 2.9 eV. It is already over 1 at 0.3 eV, the lowest energy that is looked at, so no onset is given. A clear window, in which it stays under 1 just above the plasmon, is looked for only where the plasmon lies under 5 eV.", "Between 0.5 and 5 eV, a small sphere of it in water absorbs with its most prominent peak at 2.52 eV, where its cross-section for each volume is 22 μm² per μm³ and ε is 0.04 + 11i. By 5 eV that cross-section has risen further, to 66. The sphere's plasmon needs ε₁ near −3.5 and a small ε₂."]}, "run_times": {"this_property": ["r²SCAN single point with independent-particle optics (4 atoms, 16×16×16 k-mesh, 68 bands, k·p interpolation between the k-points, spin-polarised): 2.6 min on 4 vCPUs (Intel Xeon)."]}}